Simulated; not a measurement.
{"formula": "C7H8AgN3O4", "space_group": "P-1", "property": "effective masses", "method": {"name": "r²SCAN+rVV10 without spin–orbit coupling or phonons, as the bare bands' conductivity masses, averaged over each edge's carriers at 300 K", "program": "The DFT code and BoltzTraP2 26.3.1", "known_error": "We have no test on crystals of molecules or on bands as narrow as its electrons', whose masses depend strongly on the functional, and whose real carriers often hop as small polarons."}, "notes": ["A carrier's mass is the harmonic mean over directions.", "The distance to the next band is the least at one k-point, among the states within 0.1 eV of the edge.", "Values are capped at 50 mₑ. A heavier mass is only rough, and the interpolation's noise can make it far too light.", "Coordinates of k are in the reciprocal axes of the conventional cell.", "The remaining notes are on the crystal's structure and ground state.", "r²SCAN+rVV10 puts Cu's and Ag's filled d levels too high, so such a compound's gap is typically 0.6 to 1.1 eV too narrow, and can close."], "values": {"electron_mass_mₑ": 4.5, "electron_masses_by_direction_mₑ": {"at 10° from [10−1]": 1.9, "at 15° from [111]": 9.3, "at 21° from the normal to the ac plane": 27}, "electron_density_of_states_mass_mₑ": 5.3, "effective_density_of_conduction_states_at_300_K_per_cm3": 3e+20, "conduction_bottom_at": "zone-boundary point k = (0, 0, 0.5)", "distance_to_the_next_conduction_band_eV": 0.13, "hole_mass_mₑ": 2.1, "hole_masses_by_direction_mₑ": {"at 15° from [1−1−1]": 0.87, "at 7° from b": 3.3, "at 30° from [1−11]": "over 50"}, "hole_density_of_states_mass_mₑ": 4.4, "effective_density_of_valence_states_at_300_K_per_cm3": 2.3e+20, "valence_top_at": "zone-boundary point k = (0.5, 0, 0)", "distance_to_the_next_valence_band_eV": 0.27}, "structure": {"cell": {"a": 7.086, "b": 7.184, "c": 9.884, "alpha": 86.62, "beta": 79.41, "gamma": 61.25}, "sites": [["Ag", "1a", 0, 0, 0], ["Ag", "1c", 0, 0.5, 0], ["C", "2i", 0.2436, 0.285, 0.4445], ["C", "2i", 0.2732, 0.3683, 0.198], ["C", "2i", 0.3176, 0.2423, 0.5694], ["C", "2i", 0.3645, 0.3167, 0.3277], ["C", "2i", 0.3547, 0.7491, 0.5362], ["C", "2i", 0.4308, 0.695, 0.6635], ["C", "2i", 0.4783, 0.7776, 0.4218], ["O", "2i", 0.0169, 0.213, 0.6738], ["O", "2i", 0.1036, 0.3489, 0.1959], ["O", "2i", 0.2517, 0.1824, 0.7998], ["O", "2i", 0.3619, 0.4287, 0.0961], ["N", "2i", 0.1887, 0.211, 0.6872], ["N", "2i", 0.267, 0.8867, 0.105], ["N", "2i", 0.311, 0.656, 0.7708], ["H", "2i", 0.0885, 0.2953, 0.438], ["H", "2i", 0.17, 0.6584, 0.7611], ["H", "2i", 0.1973, 0.7633, 0.5295], ["H", "2i", 0.2322, 0.8016, 0.1817], ["H", "2i", 0.2689, 1.0121, 0.146], ["H", "2i", 0.3755, 0.605, 0.858], ["H", "2i", 0.4151, 0.7898, 0.047], ["H", "2i", 0.4222, 0.8144, 0.3244]], "relaxed_in": "r²SCAN+rVV10", "starting_structure": "a measured one from the Crystallography Open Database"}, "ground_state": {"method": "r²SCAN+rVV10", "program": "dft", "energy_above_hull_meV_per_atom": 297, "magnetic_order": "none"}, "notes_on_the_results": {"notes": ["The valence band comes within 0.02 eV of its top at the zone-boundary point k = (0, 0, 0.5) too.", "Holes, whose edge lies at the zone-boundary point k = (0.5, 0, 0): 0.87 mₑ at 15° from [1−1−1], 3.32 at 7° from b and 77 at 30° from [1−11], with a harmonic mean of 2.05. Their band comes within 0.02 eV of that edge at the zone-boundary point k = (0, 0, 0.5), where the gap counts as direct. Their density-of-states mass, with all bands and valleys, is 4.43 mₑ. At the edge's own wavevector, the next band lies 0.55 eV lower. Among the states within 0.1 eV of the edge, that vertical distance falls to about 0.27 eV.", "The remaining notes are on the crystal's structure and ground state.", "Its volume ends 5% smaller than in the measured structure from which it began. The calculation leaves out thermal and zero-point expansion."]}, "run_times": {"this_property": ["r²SCAN+rVV10 single point with band energies, 5 runs (46 atoms, 24 k-points): from 24 s (bands at 269 k-points) to 62 s (bands at 295 k-points) on 16 vCPUs (Intel Xeon), summing to 3.5 min.", "BoltzTraP2, band interpolation and Boltzmann transport (46 atoms, 5 bands, 606 irreducible k-points): 6 s on 4 vCPUs (Intel Xeon).", "Together these used 57 vCPU-minutes."]}}